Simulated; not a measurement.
{"formula": "Ba2CeNbO6", "space_group": "I4/m", "property": "magnetic ground state among collinear orders", "method": {"name": "r²SCAN+U (U = 1 eV on Ce)", "program": "dft", "known_error": "On oxides and halides of Ce and uranium we have tested it on only two measured magnets, which are too few to give its error."}, "notes": ["The moments are spins alone, and a site's is that within a sphere whose radius is about 0.4 of its atom's shortest bond.", "The electrons with a U may settle in several states, and this is the lowest that a search found in this cell. The moment on Ce is the spin alone, without the orbital moment, which opposes the spin and is usually larger.", "In our tests on UO₂, CeO₂ and CeF₃, the gap in r²SCAN+U was about 1 to 3 eV too narrow (against the measured gaps in Chen and Kaltsoyannis, J. Phys. Chem. C 126, 11426, 2022; Lukens et al., Chemical Science, 2023; and Itoh et al., Journal of Luminescence, 2009)."], "caution": "Some of these results are doubtful; see the notes after them.", "structure": {"cell": {"a": 6.054, "c": 8.714}, "sites": [["Ba", "4d", 0, 0.5, 0.25], ["Ce", "2a", 0, 0, 0], ["Nb", "2b", 0, 0, 0.5], ["O", "4e", 0, 0, 0.2699], ["O", "8h", 0.2226, 0.3201, 0]], "relaxed_in": "r²SCAN+U (U = 1 eV on Ce)", "starting_structure": "a guess, made by putting other elements into another crystal's structure, and relaxing or resizing it with learned potentials"}, "values": {"magnetic_order": "ferromagnetic", "kind_of_order_is_decided_in_this_method": false, "net_moment_μB_per_formula_unit": 1.0, "magnetisation_T": 0.073, "site_moments_μB": {"Ce": 0.93}, "list_of_orders": [{"order": "spins opposed in none of the Ce–Ce pairs at 6.05 Å and all at 6.11 Å", "energy_meV_per_magnetic_atom": -0.7}, {"order": "spins opposed in half of the Ce–Ce pairs at 6.05 Å and half at 6.11 Å", "energy_meV_per_magnetic_atom": -0.6}, {"order": "parallel spins", "energy_meV_per_magnetic_atom": 0}, {"order": "spins opposed in all of the Ce–Ce pairs at 6.05 Å and half at 6.11 Å", "energy_meV_per_magnetic_atom": 0.0}]}, "ground_state": {"method": "r²SCAN+U", "program": "dft", "energy_above_hull_meV_per_atom": 0}, "notes_on_the_results": {"notes": ["By their coarse meshes of k-points, the list's energies can be several meV off.", "The lowest orders that were compared lie within 1 meV per magnetic atom of each other, so in this method the crystal would order only below about 10 K, if at all, unless other pairs of spins couple more strongly.", "The magnetic order is undecided, since the lowest states are too close to rank with confidence. One of them has opposed spins and no net moment, and the values are for another.", "This is the lowest state found from five collinear starts. The list's distances and energies, per Ce, are from rougher runs with fewer k-points, on the structure relaxed from parallel spins. With the full k-points, and relaxed only where that promised a gain, the best other state lies within 0.1 meV per Ce of it. The list leaves out the state without moments, which lies at +790."]}}